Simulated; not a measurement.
{"formula": "La2Ni3Ga6", "space_group": "P-62m", "property": "orbital make-up of the electronic states", "method": {"name": "r²SCAN, with Löwdin's projections of the states", "program": "our DFT code", "known_error": "In our tests on 61 crystals, our DFT code and VASP agreed within 0.05 eV on a centre and 1 point on a share nine times in ten, but another choice of orbitals often changes a share by 10 to 60% of itself, and typically moves a centre by 0.1 eV, or by 0.3 for an early metal's d and 0.7 for a metal's p."}, "notes": ["Our DFT code projects the states on free atoms' orbitals, made orthogonal by Löwdin's method, and our own script averages over energy, so counts and shares are approximate.", "A shell's centre is the mean energy of the middle 80% of its filled states, over all its element's atoms, and its marks are the means around their 10% and 90% points. Its count includes its share of the bonds, so a formally empty shell has one too.", "Energies are from the Fermi level, and states are counted down to −12 eV, or −17 for La 5d, Ga 4s and Ga 4p. A shell may have gaps between its marks, so its centre is a mean and needn't be a level. Weight in a distant band can pull a mark far out, and the centre too.", "Densities of states are of both spins, and are converged to about 5%, except beside narrow peaks and in dips. Those at the Fermi level are averaged over about 0.1 eV, so beside a steep edge they take in its tail.", "The rest of the states lies in shells that aren't named, such as most elements' outer s, or in no orbital, as between the atoms. Most metals' empty p shells aren't projected on, so their neighbours' counts and shares take in part of that weight.", "The d shell of La is wide enough to take in part of the neighbours' states, so its weight in the filled states and at the Fermi level can be too high.", "The f shell of La is empty in the free atom, so its count is mixed in from other states, and its weight in the filled states and at the Fermi level depends much on the projection."], "values": {"filled_shells": {"La 5d": {"electrons_per_atom": 2.2, "centre_eV": -2.46, "lower_mark_eV": -6.4, "upper_mark_eV": -0.3}, "La 4f": {"electrons_per_atom": 0.2, "centre_eV": -1.5, "lower_mark_eV": -4.1, "upper_mark_eV": -0.2}, "Ni 3d": {"electrons_per_atom": 8.9, "centre_eV": -1.71, "lower_mark_eV": -2.7, "upper_mark_eV": -0.8}, "Ga 4s": {"electrons_per_atom": 1.1, "centre_eV": -6.23, "lower_mark_eV": -9.5, "upper_mark_eV": -2.3}, "Ga 4p": {"electrons_per_atom": 2.1, "centre_eV": -3.12, "lower_mark_eV": -8.2, "upper_mark_eV": -0.5}}, "states_at_the_fermi_level_per_eV_per_atom": 0.52, "mean_states_per_eV_per_atom_in_ranges_from_the_fermi_level": {"−1.5 to 0 eV": 0.91, "−0.3 to 0 eV": 0.67, "0 to 0.3 eV": 0.53, "0 to 1.5 eV": 0.41}, "shares_at_the_fermi_level_percent": {"Ga 4p": 39, "Ni 3d": 25, "La 5d": 23, "Ga 4s": 5, "La 4f": 3, "the rest": 6}, "states_at_the_fermi_level_per_eV_per_atom_of_its_element": {"La 5d": 0.65, "La 4f": 0.083, "Ni 3d": 0.47, "Ga 4s": 0.043, "Ga 4p": 0.37}}, "structure": {"cell": {"a": 7.522, "c": 4.105}, "sites": [["La", "2c", "1/3", "2/3", 0], ["Ni", "3g", 0.3621, 0, 0.5], ["Ga", "3f", 0.1972, 0, 0], ["Ga", "3g", 0.6937, 0, 0.5]], "relaxed_in": "r²SCAN", "starting_structure": "a calculated one from the Alexandria database"}, "ground_state": {"method": "r²SCAN", "program": "our DFT code", "energy_above_hull_meV_per_atom": 119, "magnetic_order": "none"}, "notes_on_the_results": {"notes": ["Within 1.5 eV of the Fermi level the density of states, per eV and atom and averaged over about 0.1 eV, is highest (1.94) at the lower end of that range. Within 1.5 eV of the Fermi level it is lowest (0.14) at the upper end of that range."]}, "run_times": {"this_property": ["Our DFT code, r²SCAN single point with density of states (11 atoms, 324 k-points, 1,600-point k-mesh for the density of states): 41 s on 16 vCPUs (Intel Xeon)."]}}